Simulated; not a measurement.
{"formula": "Y5Co4Si10", "space_group": "P4/mbm", "property": "orbital make-up of the electronic states", "method": {"name": "r²SCAN, with Löwdin's projections of the states", "program": "our DFT code", "known_error": "In our tests on 61 crystals, our DFT code and VASP agreed within 0.05 eV on a centre and 1 point on a share nine times in ten, but another choice of orbitals often changes a share by 10 to 60% of itself, and typically moves a centre by 0.1 eV, or by 0.3 for an early metal's d and 0.7 for a metal's p."}, "notes": ["Our DFT code projects the states on free atoms' orbitals, made orthogonal by Löwdin's method, and our own script averages over energy, so counts and shares are approximate.", "A shell's centre is the mean energy of the middle 80% of its filled states, over all its element's atoms, and its marks are the means around their 10% and 90% points. Its count includes its share of the bonds, so a formally empty shell has one too.", "Energies are from the Fermi level, and states are counted down to −12 eV, or −17 for Y 4d and Si 3p. A shell may have gaps between its marks, so its centre is a mean and needn't be a level. Weight in a distant band can pull a mark far out, and the centre too.", "Densities of states are of both spins, and are converged to about 5%, except beside narrow peaks and in dips. Those at the Fermi level are averaged over about 0.1 eV, so beside a steep edge they take in its tail.", "The rest of the states lies in shells that aren't named, such as most elements' outer s, or in no orbital, as between the atoms. Most metals' empty p shells aren't projected on, so their neighbours' counts and shares take in part of that weight.", "The d shell of Y is wide enough to take in part of the neighbours' states, so its weight in the filled states and at the Fermi level can be too high.", "The remaining notes are on the crystal's structure and ground state.", "r²SCAN puts the magnetic metals Cr, Fe and Co too low in energy beside many of their compounds, so one that has been made can seem unstable, most of all where that element is among its competing phases."], "values": {"filled_shells": {"Y 4d": {"electrons_per_atom": 2.3, "centre_eV": -2.87, "lower_mark_eV": -8.1, "upper_mark_eV": -0.5}, "Co 3d": {"electrons_per_atom": 8.0, "centre_eV": -1.87, "lower_mark_eV": -3.6, "upper_mark_eV": -0.7}, "Si 3p": {"electrons_per_atom": 2.8, "centre_eV": -3.3, "lower_mark_eV": -7.1, "upper_mark_eV": -0.9}}, "states_at_the_fermi_level_per_eV_per_atom": 0.43, "mean_states_per_eV_per_atom_in_ranges_from_the_fermi_level": {"−1.5 to 0 eV": 0.81, "−0.3 to 0 eV": 0.49, "0 to 0.3 eV": 0.4, "0 to 1.5 eV": 0.3}, "shares_at_the_fermi_level_percent": {"Co 3d": 34, "Y 4d": 29, "Si 3p": 27, "the rest": 11}, "states_at_the_fermi_level_per_eV_per_atom_of_its_element": {"Y 4d": 0.47, "Co 3d": 0.69, "Si 3p": 0.22}}, "structure": {"cell": {"a": 12.38, "c": 4.063}, "sites": [["Y", "2a", 0, 0, 0], ["Y", "4h", 0.1099, 0.6099, 0.5], ["Y", "4h", 0.3206, 0.8206, 0.5], ["Co", "8i", 0.0255, 0.2436, 0], ["Si", "4g", 0.4313, 0.9313, 0], ["Si", "8i", 0.1519, 0.8014, 0], ["Si", "8j", -0.0055, 0.1701, 0.5]], "relaxed_in": "r²SCAN", "starting_structure": "a guess, made by putting other elements into a known structure and scaling its cell"}, "ground_state": {"method": "r²SCAN", "program": "our DFT code", "energy_above_hull_meV_per_atom": 60, "magnetic_order": "none"}, "notes_on_the_results": {"notes": ["Within 1.5 eV of the Fermi level the density of states, per eV and atom and averaged over about 0.1 eV, is highest (1.11) at −1.35 eV. Within 1.5 eV of the Fermi level it is lowest (0.20) at +0.50 eV."]}, "run_times": {"this_property": ["Our DFT code, r²SCAN single point with density of states (38 atoms, 81 k-points, 576-point k-mesh for the density of states): 3.6 min on 16 vCPUs (Intel Xeon)."]}}